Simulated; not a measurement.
{"formula": "CaSnO3", "space_group": "Pnma", "property": "point defect", "of": {"defect": "interstitial O"}, "method": {"name": "r²SCAN supercell at one k-point, searched from several starting structures in PBEsol, relaxed in VASP, given its energies by single points in our DFT code, corrected for its size, and set against HSE06's band edges", "program": "VASP 6.6.1 for the supercells' structures, with our DFT code for their energies, our DFT code for the band edges and the permittivity, and pydefect 0.10.1 for the correction", "known_error": "This sort of defect wasn't checked systematically, but donors' levels deeper than 0.1 eV were 0.4 eV from measured ones on average, and anion vacancies' 0.6 eV; formation energies were 0.5 eV off for Schottky and Frenkel pairs, nearly all in halides, and a like calculation of neutral oxygen vacancies was 0.8 eV off. All those tests but the oxygen vacancies' had VASP's energies for the supercells, and not our DFT code's. The cells weren't relaxed again in our DFT code, which would usually change the energies only slightly. A capture's relaxation and emission peak are more sensitive to that."}, "notes": ["Charges from +2 to −2 were calculated, in a supercell of 80 atoms whose images lie 11.0 Å apart. There, at one mean-value k-point, away from Γ, VASP relaxed 16 defect structures with PBEsol, and then, with r²SCAN, the best at each charge that the defect held. A relaxation stops, often at its first step in the second functional, once it is predicted to gain under 4 meV more in the first or 8 meV in the second, and that gain is counted. One that runs out of steps may have up to 50 meV left. The size correction (after Kumagai and Oba) uses a static permittivity of 14 to 21 by axis.", "O₂ is taken as no richer than at 1000 K and 1 bar, and all else is at 0 K.", "Each charge's spin was chosen in PBEsol, at a k-point that splits degenerate levels, so a higher one may be the true one. Only its likeliest places were calculated, so a lower one may have been missed. Only the nearest neighbours are listed, so longer bonds may be left out. HSE06 often makes so wide a gap too narrow, by a few tenths of an eV or, in the widest, by over 2 eV, so levels may lie further from one edge or both than is given, and one just inside the true gap may be missed. The edges' error also passes into the formation energies of charged states, and of those with a shallow or localised carrier.", "The remaining notes are on the crystal's structure and ground state.", "The gap in r²SCAN is typically 20 to 30% too narrow, by our tests."], "values": {"host_band_gap_eV": 4.19, "stable_charges": [2, 1, 0, -2], "transition_levels": [{"charges": "+2/+1", "above_valence_band_eV": 0.81, "below_conduction_band_eV": 3.38}, {"charges": "+1/0", "above_valence_band_eV": 1.22, "below_conduction_band_eV": 2.97}, {"charges": "0/-2", "above_valence_band_eV": 3.34, "below_conduction_band_eV": 0.85}], "formation_energy_with_fermi_level_at_valence_band_top_eV": {"+2": 1.08, "+1": 1.89, "0": 3.11, "-1": 6.64, "-2": 9.78}, "formation_energy_with_fermi_level_in_mid_gap_eV": 3.11, "growth_for_these_energies": {"favours_the_defect": "most", "chemical_potentials_from_elements_at_0_K_eV": {"O": -1.1}, "in_equilibrium_with": ["O₂ gas at 1000 K and 1 bar"]}, "opposite_growth": {"chemical_potentials_from_elements_at_0_K_eV": {"O": -2.94}, "in_equilibrium_with": ["elemental Sn", "solid Ca₂SnO₄ from the Materials Project"], "adds_to_formation_energy_eV": 1.84}, "unpaired_electrons": {"+2": 0, "+1": 1, "0": 0, "-2": 0}, "capture_of_a_carrier": {"charge_before": 1, "captures": "electron", "zero_phonon_line_eV": 2.97, "relaxation_energy_eV": null, "mean_phonon_energy_meV": null, "huang_rhys_factor": null, "classical_barrier_to_nonradiative_capture_eV": null, "emission_peak_if_radiative_eV": null, "emission_width_at_300_K_eV": null}}, "structure": {"cell": {"a": 5.684, "b": 7.894, "c": 5.513}, "sites": [["Ca", "4c", 0.0533, 0.25, 0.4859], ["Sn", "4a", 0, 0, 0], ["O", "4c", 0.4614, 0.25, 0.6036], ["O", "8d", 0.2013, 0.5543, 0.6979]], "relaxed_in": "r²SCAN", "starting_structure": "a measured one from the Crystallography Open Database"}, "ground_state": {"method": "r²SCAN", "program": "our DFT code", "energy_above_hull_meV_per_atom": 0, "magnetic_order": "none"}, "notes_on_the_results": {"notes": ["Aligned by the mean electrostatic potential, HSE06's valence-band top lies 0.80 eV below r²SCAN's, and its conduction-band bottom 0.11 eV above r²SCAN's, whose gap is 3.27 eV with the supercell's settings. These values leave out spin–orbit coupling, which hardly changes the ground state's gap. Unless it is said below, a deep level stays put while those edges move, so its depth changes by that edge's shift.", "The formation energies and levels are from single points in our DFT code with r²SCAN, at the same k-point, on the structures that VASP relaxed: the perfect cell's and the defect's at charges of +2, +1, 0, −1 and −2. The elements' energies are our DFT code's too, as the chemical potentials are. The structures, the spins, the orbitals that decide which states count and the relaxation that follows a capture are VASP's. So are r²SCAN's own gap and band edges above.", "The level (0/−2) takes more than one electron at once (negative U), and there the charge −1 lies 0.20 eV higher.", "At a charge of −2, it has 2 Sn at 2.09 Å, 2 Ca at 2.21 to 2.25 Å and 3 O at 2.36 Å, and one O atom has moved 0.8 Å away from it. At a charge of 0, it has 1 O at 1.47 Å. At a charge of +1, with one unpaired electron and 74% of the atoms' spin on three O, it has 1 O at 1.41 Å, and one O atom has moved 0.7 Å away from it. At a charge of +2, it has 2 O at 1.45 Å.", "From its element at 0 K, whatever else that would form, it costs 1.10 eV less.", "At a charge of +1 the defect can capture an electron from the conduction-band bottom, which frees 2.97 eV. The energy that the atoms then give to phonons is too sensitive to the small forces that were left on the initial structure, so it isn't given, and nor is what follows from it. Any error in HSE06's gap passes into these energies."]}, "run_times": {"this_property": ["Our DFT code, r²SCAN single point, 7 runs: from 11 s (20 atoms, 36 k-points) to 46 s (81 atoms, 1 k-point, spin-polarised, charged cell) on 4 vCPUs, summing to 3.5 min.", "Our DFT code, HSE06 single point with band energies (20 atoms, 24 k-points, bands at 3 k-points): 56 s on 16 vCPUs (AMD EPYC).", "Our DFT code, r²SCAN single point with band energies (20 atoms, 90 k-points, bands at 4 k-points): 15 s on 4 vCPUs (AMD EPYC).", "Our DFT code, r²SCAN DFPT Γ-point phonons, permittivity and Born charges with their ground state (20 atoms, 36 k-points, further k-points of its own for the field's response): 36 s on 16 vCPUs (AMD EPYC).", "pydefect, finite-size charge corrections, 16 runs: 1 to 3 s each on 4 vCPUs (AMD EPYC), summing to 31 s.", "Its runs, timed or not, include those on the perfect crystal, and any on an element, but not those behind its hull of competing phases."]}}